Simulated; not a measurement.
{"formula": "CuPd2F6", "space_group": "C2/c", "property": "band gap", "method": {"name": "HSE06, without phonons or spin–orbit coupling", "program": "dft", "known_error": "In our tests on 44 magnetic insulators of 3d metals, HSE06 missed the measured gap, mostly an edge of absorption, by 0.7 eV on average, and was usually too wide."}, "notes": ["HSE06's band edges were sought on its k-mesh, at points where the ground state's bands lie at or near their edges, and where its own levels pointed to a narrower gap. So a place that symmetry doesn't fix is usually taken from those bands, and is only rough.", "Excitations within a partly filled d shell can absorb light far below this gap.", "Coordinates of k are in the reciprocal axes of the conventional cell.", "The remaining notes are on the crystal's structure and ground state.", "r²SCAN+rVV10 can choose the wrong magnetic order, or give one to a crystal that really has none."], "caution": "The crystal's structure or ground state is in some doubt; see the notes after the results.", "structure": {"cell": {"a": 10.39, "b": 8.506, "c": 5.84, "beta": 110.55}, "sites": [["Cu", "4e", 0, -0.0049, 0.25], ["Pd", "8f", 0.2346, 0.4148, 0.7575], ["F", "8f", 0.1178, 0.4966, 0.9379], ["F", "8f", 0.126, 0.1609, 0.9268], ["F", "8f", 0.132, 0.1526, 0.4]], "relaxed_in": "r²SCAN+rVV10", "starting_structure": "a calculated one from the Alexandria database"}, "values": {"band_gap_eV": 2.81, "gap_type": "indirect", "valence_top_at": "zone-boundary point k = (1, 0, 0)", "conduction_bottom_at": "near k = (0.48, 0, −0.37)", "least_direct_gap_eV": 2.92, "least_direct_gap_at": "near k = (0.47, 0, −0.23)", "sizes_of_the_largest_moments_within_atomic_spheres_μB": {"Cu": 0.78}}, "ground_state": {"method": "r²SCAN+rVV10", "program": "dft", "energy_above_hull_meV_per_atom": 163, "band_gap_eV": 0.73, "magnetic_order": "antiferromagnetic", "kind_of_order_is_decided_in_this_method": false}, "notes_on_the_results": {"notes": ["The remaining notes are on the crystal's structure and ground state.", "The magnetic order is undecided, since the lowest states are too close to rank with confidence.", "The gap depends on the order: in r²SCAN+rVV10 and on the same k-points, another state, with a net moment of 1.0 μB per formula unit, has a gap that is 0.15 eV narrower."]}, "run_times": {"this_property": ["HSE06 single point with band energies (18 atoms, 36 k-points, bands at 6 k-points, spin-polarised): 57 s on 16 vCPUs (AMD EPYC)."]}}